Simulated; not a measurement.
{"title": "Selective deposition: Hf(OtBu)₄ [tetrakis(tert-butoxo)hafnium] on a layer of the inhibitor hexyne [3-hexyne] on bare Ru(0001)", "layer": {"each_molecule_binds_by": "hexyne → C₆H₉* + ½ H₂", "molecules_in_the_full_cell": 5, "molecules_per_nm2": 3.2, "note": "The layer is taken as given here, whether or not it would form and last at a process's temperature."}, "notation": "A star marks what is bound to the surface, and an inhibitor's group is written as its formula in square brackets.", "series": [{"series": "Selective deposition: Hf(OtBu)₄ [tetrakis(tert-butoxo)hafnium] on a layer of hexyne [3-hexyne] on each surface", "what_changes": "the surface"}, {"series": "Selective deposition: each precursor on a layer of hexyne [3-hexyne] on bare Ru(0001)", "what_changes": "the precursor"}, {"series": "Selective deposition: Hf(OtBu)₄ [tetrakis(tert-butoxo)hafnium] on a layer of each inhibitor on bare Ru(0001)", "what_changes": "the inhibitor"}], "method": {"slab": "The slab was cut from the bulk crystal, with 4 atomic layers. The lowest 2 are held at the bulk's places. Its pattern was then repeated in a wider cell. Learned potentials proposed the layer's packing. For this record DFT relaxed all but the 50 held atoms of the slab's 175 (Ru₁₀₀C₃₀H₄₅), in a periodic cell of 13.49 by 13.49 Å at 120° (1.57 nm²) that is 32.5 Å high. Those atoms and that height are the full layer's.", "dft": "Plane-wave PAW DFT, with a cutoff of 540 eV (around which the plane waves fade out), a 2×2 mesh of k-points shifted from Γ by 0.5 and 0.5 of a step, Gaussian smearing of 0.2 eV and a dipole correction. Each gas is one molecule in a box, at the same cutoff. Structures were converged on r²SCAN+rVV10's own forces, to 0.05 eV/Å, or at worst 0.1, unless a doubt says otherwise, by our optimiser, in which a learned potential only chooses the next point. Each energy is then a single point with a search for lower electronic states, magnetic ones included. The values in optB88-vdW and rev-vdW-DF2 are such single points on r²SCAN+rVV10's structures, and not those methods' own minima or saddles.", "search": "The structures were proposed by the potential PET-MAD (PET-MAD-S 1.6, learned from r²SCAN without spin), with D3(BJ) added. For binding, the whole precursor was dropped on the layer from up to 24 starts, and the lowest were briefly annealed with the layer. A reaction's own start counts as bound too, unless the potential's way in to it has a hump that would hinder it. A lower start behind such a hump is noted, or listed as a reaction if it binds by over 1.8 eV. Each search's energies count from the lowest, in DFT, of a few forms of the layer alone, among them any lower one that it had itself made. These reactions were searched, unless a note says otherwise: the sort that is fastest on the clean face and up to two others, at the roomiest places that the layer leaves, and the likeliest of a few sorts of attack on the inhibitor. For each, the precursor was lowered into the layer from up to 24 starts, held with its bonds half made, and annealed. The lowest structures were climbed to saddles, or scanned along those bonds. Where the top was low, the precursor was also drawn back out by stages, to look for a higher point on its way in. DFT then converged the best path's top and its products, but didn't follow the path between them. A saddle has a negative curvature in DFT along the reacting bonds, and may have soft unstable motions besides. Where none was reached, the top is a structure that springs held, without the springs' energy, which can lie above or below the true saddle. Where the way in has a top too, the values are for the one whose free energy at 500 K is estimated to be higher, and each rate takes whichever is higher by its own method and temperature. A second learned potential also annealed some of the best structures, and its structure is used where DFT found that clearly lower. A lower pose or path, or another reaction altogether, may exist.", "states": "All of these are r²SCAN+rVV10's, unless a key names another method. An atom's number is its place in the cell, and a bonded neighbour is any atom within about 1.3 times the sum of the covalent radii, which at a saddle can be a mere contact. Energies count from the surface before the step, with any arriving gas far away. The dipole is the whole cell's, and is positive where its positive end is on top. The room above a site is the mean distance to the inhibitors' nearest heavy atom from points 1.5, 3 and 4.5 Å above it, each counted up to 6 Å. Positions are those of the precursor and the atoms that hold it, with the vacuum along +z.", "rates": "Rates are by transition-state theory, from each named method's energies on r²SCAN+rVV10's structures, with a value for each temperature. The spread is the range of the methods' logarithms. rev-vdW-DF2 and optB88-vdW are close kin, so their agreement shows little. Gases are ideal, with their translation, rigid rotation, symmetry number and spin. Estimated vibrations come from a rule of ours, which turns a gas's rigid motions into soft vibrations and is fitted to calculated ones, so their prefactors are only typical ones. On 919 calculated states, most of them outside that fit, it misses the free energy's thermal part by 12% on average (about 13-fold in a rate at 280 °C), and by far more with bulky ligands, so it's shifted to match a like calculated state where there is one. For a bulky precursor that is bonded or reacting on an insulator's layer, that shift instead comes from fits of ours to how tightly its structure is held, made on about 4,000 calculated states. With each face left out in turn, they miss those states' thermal part by 5% on average (about threefold in a rate at 250 °C). They're less sure in the most crowded states, and at a top that is no saddle. On a conductor's layer the same fits are used, and are less sure, since they were made on insulators. They're corrected there by half of their mean miss on the clean face, for that precursor or else for others. Every site is taken to cover 0.2 nm², to match the calculated one, to ignore its neighbours and to trap each molecule that strikes it while it's empty. Desorption follows from that by detailed balance. “At once” marks a constant over kT/h, about 10¹³ s⁻¹, where this theory fails and no spread is given. A reaction's rate is how fast an unreacted site is converted for good, if that were its only reaction. A product can fall back until its by-product leaves, or until a further step uses it up, which is assumed to take a second. Only the time that a site spends unreacted is counted, so a rate can exceed that step's. An H atom that splits off an arriving molecule on a metal is assumed not to return. The rate includes the wait for a molecule, so it can't exceed the collisions, and methods that all reach that limit may still differ on the barrier. Tunnelling, other conformers and a weakly bound molecule's free gliding are left out, so the spread isn't the whole error. These are single steps on an ideal face, and not rates of growth."}, "known_errors": ["This method's transition states missed our check against measurements: r²SCAN+rVV10 put 18 of 19, mostly of small molecules on silicon and metals, lower against the gas than experiments do, and was off by 0.38 eV on average (76% of their mean size, or 3.7 decades in a rate at 250 °C), and rev-vdW-DF2 by 0.30 eV (59%). A second check judged r²SCAN+rVV10's mean errors by pass marks that we fixed beforehand. Its measurements are mostly of small molecules, and its desorptions mostly of weakly bound ones, near 200 K. The 55 free-energy barriers to desorption from metals were 22% off, mostly too high, which passes, but is no better than guessing one value for all (rev-vdW-DF2 was 30% off, mostly too low, and misses). Without Au and Ag r²SCAN+rVV10's error is 32%, which would miss. The 31 on bare oxides and graphite were 18% off, which passes (rev-vdW-DF2 was 29% off, and misses). The 20 prefactors of desorption were 1.5 decades off, mostly too high, which only just passes, but is no better than guessing one value for all. The 16 free-energy barriers to a first reaction on metals were 26% off, mostly too low, which misses (rev-vdW-DF2 was 26% off, mostly too low, and misses). The 14 free-energy barriers to a layer's decomposition on metals were 51% off, mostly too high, which misses, and is no better than guessing one value for all (rev-vdW-DF2 was 50% off, and misses). The worst was four times too high, in a perfect layer that left its fragments no free site, and 3 more layers gave no value. The 10 chances that a precursor reacts at a collision were 4.2 decades off, too high in 8, which misses, and is no better than guessing one value for all (rev-vdW-DF2 was 4.0 decades off, too high in 8, and misses). About half of those references are our estimates from the dose that saturates a face, whereas the calculation is for its best site. The 12 chances that H₂ or CH₄ reacts at a collision with a metal were 1.6 decades off, too high in 12, which passes (rev-vdW-DF2 was 1.0 decades off, too high in 10, and passes). The 43 full layers' densities were 27% off, which misses. On metals the outcome was right for 42 of 43 molecules that react on heating, and 18 of 27 that leave whole, which misses. Another 5 of its slowest cases hadn't ended. No rate was checked for a precursor of Mo, Ru or Hf, on a native oxide, or for any precursor on a layer.", "The layer is one packing in a small periodic cell, on an ideal slab, and a missing molecule repeats in every cell. A real layer has a range of gaps, and boundaries and dirt, and can spread aside to make room. A co-reactant can also change it, as by hydrolysing a silane's remaining ligands. So these numbers don't say whether a real film grows. No barrier in a layer has been checked against a measurement.", "Forty cases on layers were searched again, from another seed and with twice the effort. In r²SCAN+rVV10, 76 bound states moved by 0.06 eV on average (5% of the binding), and three were lower by 0.2 to 0.9 eV. 126 reactions' tops moved by 0.15 eV (13% of their mean distance from the gas's level): 12 were lower by 0.2 to 1.3 eV, and 14 higher by 0.2 to 1.0. So the fastest rate at 250 °C moved over a hundredfold on 17 of 75 faces. Both searches share their potentials and their rules for sites, and can miss the same path.", "Outside the rates, energies are electronic ones, extrapolated to no smearing, with no zero-point, thermal or entropy terms and no spin–orbit coupling. They hold for this slab and coverage, and the slab's size wasn't varied for this case.", "These are calculated steps on ideal slabs, and no forecast of whether or where a film grows, even where the methods agree. A rule that we built on such steps called 22 of 50 published cases of selective deposition rightly (44%), where always saying “no selectivity” gets 25."], "on_the_full_layer": {"the_layer_alone": {"room_above_the_roomiest_site_Å": 2.4, "work_function_eV": 3.4, "dipole_e_Å": 1.52}, "binding": {"value": {"quantity": "adsorption energy of the whole precursor, which is negative where it binds", "eV": {"r²SCAN+rVV10": -1.02, "optB88-vdW": -1.3, "rev-vdW-DF2": -0.85}, "agreement": "The slab's 3 methods with dispersion agree on the sign, and span 0.45 eV, or 44% of r²SCAN+rVV10's value."}, "held_by": "no bond or hydrogen bond, going by distances", "shortest_distances_Å": {"its Hf to an inhibitor's H": 3.2}, "height_of_its_Hf_above_the_undisturbed_layer's_highest_heavy_atom_Å": 3.3, "bader_charge_of_the_bound_molecule_e": 0.01}, "reactions": [{"sort": "scission of its Hf–OtBu bond", "equation": "Hf(OtBu)₄ → Hf(OtBu)₃* + OtBu*"}, {"sort": "scission of one of its C–H bonds", "equation": "Hf(OtBu)₄ → C₁₆H₃₅HfO₄* + H*, by C–H scission", "outcome": "DFT converged a saddle.", "doubts": ["Some of these results are doubtful; see the notes after them."], "values": [{"quantity": "energy of the saddle, from the layer and the gas apart", "eV": {"r²SCAN+rVV10": 1.42, "optB88-vdW": 1.28, "rev-vdW-DF2": 1.72}, "agreement": "The slab's 3 methods with dispersion agree on the sign, and span 0.44 eV, or 31% of r²SCAN+rVV10's value."}, {"quantity": "barrier, from the bound precursor to the saddle", "eV": {"r²SCAN+rVV10": 2.44, "optB88-vdW": 2.59, "rev-vdW-DF2": 2.57}, "agreement": "The slab's 3 methods with dispersion span 0.15 eV, or 6% of r²SCAN+rVV10's value."}, {"quantity": "that top less the same reaction's on the clean face, each from its own reactants apart, in its own cell and at its own best site, which needn't be the same one", "eV": {"r²SCAN+rVV10": 3.74, "optB88-vdW": 3.0, "rev-vdW-DF2": 3.27}, "agreement": "The slab's 3 methods with dispersion agree on the sign, and span 0.74 eV, or 20% of r²SCAN+rVV10's value."}, {"quantity": "reaction energy with all the products on the surface, from the layer and the gas apart", "eV": {"r²SCAN+rVV10": 0.49, "optB88-vdW": 0.58, "rev-vdW-DF2": 0.93}, "agreement": "The slab's 3 methods with dispersion agree on the sign, and span 0.44 eV, or 90% of r²SCAN+rVV10's value."}], "states": [{"state": "the reaction's top", "energy_eV": 1.42, "lengths_Å": {"C177–H182": 1.72, "H182–Ru80": 2.48, "C177–Ru100": 2.36}, "height_of_its_Hf_above_the_undisturbed_layer's_highest_heavy_atom_Å": 2.2, "bonded_neighbours_Å": {"Ru80": "9 Ru at 2.55 to 2.73", "Ru100": "H182 1.68, C177 2.36, 9 Ru at 2.64 to 2.78", "C177": "H183 1.09, H184 1.09, C178 1.57, Ru100 2.36", "H182": "Ru100 1.68"}, "bader_charges_e": {"Ru80": 0.04, "Ru100": 0.11, "C177": -0.19, "H182": -0.08}, "work_function_eV": 3.08, "dipole_e_Å": 1.8}, {"state": "the products on the surface", "energy_eV": 0.49, "lengths_Å": {"C177–H182": 2.68, "H182–Ru80": 1.89, "C177–Ru100": 2.17}, "height_of_its_Hf_above_the_undisturbed_layer's_highest_heavy_atom_Å": 2.0, "bonded_neighbours_Å": {"Ru80": "H182 1.89, 9 Ru at 2.56 to 2.75", "Ru100": "H182 1.85, C177 2.17, 9 Ru at 2.60 to 2.79", "C177": "H183 1.13, H184 1.13, C178 1.57, Ru100 2.17", "H182": "Ru96 1.85, Ru100 1.85, Ru80 1.89"}, "bader_charges_e": {"Ru80": 0.1, "Ru100": 0.19, "C177": -0.25, "H182": -0.27}, "work_function_eV": 2.97, "dipole_e_Å": 1.89}], "positions_Å": {"the reaction's top": "Ru80 1.36 0.77 12.27; Ru100 2.70 -1.51 12.49; Hf176 4.06 -0.38 18.78; C177 3.03 -1.27 14.82; C178 2.32 -1.07 16.20; C179 1.93 -2.34 16.96; C180 1.08 -0.18 16.18; O181 3.33 -0.44 17.00; H182 1.67 -1.18 13.77; H183 3.59 -0.36 14.69; H184 3.74 -2.10 14.92; H185 2.73 -3.09 16.94; H186 1.01 -2.78 16.61; H187 1.76 -2.06 18.01; H188 0.52 -0.31 17.11; H189 0.42 -0.43 15.35; H190 1.34 0.87 16.10; C191 4.51 -2.78 21.73; C192 4.59 -3.26 20.28; C193 3.40 -4.17 19.96; C194 5.91 -3.98 20.02; O195 4.53 -2.13 19.43; H196 4.51 -3.62 22.42; H197 5.36 -2.14 21.96; H198 3.59 -2.20 21.88; H199 3.44 -4.48 18.92; H200 3.41 -5.06 20.59; H201 2.46 -3.63 20.12; H202 5.96 -4.29 18.98; H203 6.74 -3.31 20.22; H204 6.01 -4.86 20.66; C205 7.87 1.52 19.16; C206 6.47 1.40 19.75; C207 6.50 0.50 20.99; C208 5.89 2.76 20.10; O209 5.62 0.80 18.77; H210 7.85 2.16 18.27; H211 8.56 1.96 19.88; H212 8.24 0.54 18.87; H213 7.15 0.92 21.76; H214 6.87 -0.49 20.72; H215 5.49 0.40 21.41; H216 6.51 3.28 20.83; H217 5.81 3.38 19.20; H218 4.88 2.64 20.52; C219 1.06 2.03 19.79; C220 1.58 0.84 20.60; C221 0.55 -0.28 20.62; C222 1.95 1.27 22.01; O223 2.76 0.36 19.97; H224 1.81 2.82 19.74; H225 0.83 1.71 18.77; H226 0.15 2.44 20.24; H227 -0.36 0.04 21.12; H228 0.96 -1.15 21.15; H229 0.30 -0.59 19.60; H230 1.08 1.66 22.54; H231 2.71 2.06 21.98; H232 2.35 0.42 22.57"}, "notes_on_the_results": {"doubts": ["Its saddle wasn't followed down to the reactants and the products.", "The search moved inhibitors by up to 2.4 Å across the face, and the energies include that. No barrier to those moves was calculated, so the layer may block more than this shows."]}}], "not_searched": ["No attack on the inhibitor was searched, since none of the usual sorts suits it and this precursor."], "rates": {"celsius": [150, 250, 350], "gas_pressure_Pa": 10, "log10_collisions_with_a_site_per_second": [4.1, 4.0, 4.0], "the_whole_molecule": {"vibrations": "estimated", "entropy_of_adsorption_J_per_mol_K_at_250_C_and_1_bar": -249, "desorption": {"log10_prefactor_per_second_at_250_C": 20.8, "arrhenius_activation_energy_eV_at_250_C": {"r²SCAN+rVV10": 0.91, "optB88-vdW": 1.19}, "log10_rate_constant_per_second": {"r²SCAN+rVV10": [10.0, 12.1, "at once"], "rev-vdW-DF2": [12.0, "at once", "at once"], "optB88-vdW": [6.6, 9.4, 11.2], "spread": [5.4, null, null]}}, "log10_share_of_sites_taken_if_it_did_not_react": {"r²SCAN+rVV10": [-5.9, -8.1, -9.5], "rev-vdW-DF2": [-8.0, -9.7, -10.9], "optB88-vdW": [-2.5, -5.3, -7.2], "spread": [5.5, 4.4, 3.7]}}, "reactions": [{"equation": "Hf(OtBu)₄ → Hf(OtBu)₃* + OtBu*"}, {"equation": "Hf(OtBu)₄ → C₁₆H₃₅HfO₄* + H*, by C–H scission", "note": "By r²SCAN+rVV10 at 150 °C its H could return within a second, so its rate holds only if that H is carried off.", "vibrations": "estimated", "over_its_transition_state_from_the_bound_molecule": {"log10_prefactor_per_second_at_250_C": 11.3, "arrhenius_activation_energy_eV_at_250_C": {"r²SCAN+rVV10": 2.25, "rev-vdW-DF2": 2.37, "optB88-vdW": 2.39}, "log10_rate_constant_per_second": {"r²SCAN+rVV10": [-15.4, -10.3, -6.8], "rev-vdW-DF2": [-17.0, -11.6, -7.9], "optB88-vdW": [-17.2, -11.7, -8.0], "spread": [1.8, 1.4, 1.2]}}, "log10_reverse_rate_constant_per_second": {"r²SCAN+rVV10": [2.3, 4.3, 5.7], "rev-vdW-DF2": [3.9, 5.7, 6.9], "optB88-vdW": [5.0, 6.5, 7.6], "spread": [2.7, 2.2, 1.9]}, "log10_chance_that_a_colliding_molecule_reacts_before_it_leaves": {"r²SCAN+rVV10": [-25.4, -22.4, -20.3], "rev-vdW-DF2": [-29.0, -25.3, -22.7], "optB88-vdW": [-23.8, -21.1, -19.2], "spread": [5.2, 4.2, 3.5]}, "log10_rate_per_site_per_second_if_it_were_the_only_reaction": {"r²SCAN+rVV10": [-21.4, -18.4, -16.3], "rev-vdW-DF2": [-24.9, -21.3, -18.8], "optB88-vdW": [-19.7, -17.1, -15.2], "spread": [5.2, 4.2, 3.6]}}]}}, "on_the_layer_with_one_molecule_missing": {"the_layer_alone": {"room_above_the_roomiest_site_Å": 2.9, "work_function_eV": 3.57, "dipole_e_Å": 1.39}, "binding": {"value": {"quantity": "adsorption energy of the whole precursor, which is negative where it binds", "eV": {"r²SCAN+rVV10": -0.89, "optB88-vdW": -1.12, "rev-vdW-DF2": -0.74}, "agreement": "The slab's 3 methods with dispersion agree on the sign, and span 0.38 eV, or 43% of r²SCAN+rVV10's value."}, "held_by": "no bond or hydrogen bond, going by distances", "shortest_distances_Å": {"its Hf to an inhibitor's H": 3.07}, "height_of_its_Hf_above_the_undisturbed_layer's_highest_heavy_atom_Å": 3.7, "bader_charge_of_the_bound_molecule_e": 0.01}, "reactions": [{"sort": "scission of its Hf–OtBu bond", "equation": "Hf(OtBu)₄ → Hf(OtBu)₃* + OtBu*"}, {"sort": "scission of one of its C–H bonds", "equation": "Hf(OtBu)₄ → C₁₆H₃₅HfO₄* + H*, by C–H scission", "outcome": "DFT converged a saddle, which in the learned potential leads from the whole precursor to the products. On the way in between the inhibitors, the potential found no hump that lay above both its own top of the reaction and a level 1.1 eV under the gas.", "values": [{"quantity": "energy of the saddle, from the layer and the gas apart", "eV": {"r²SCAN+rVV10": 0.61, "optB88-vdW": 0.59, "rev-vdW-DF2": 0.93}, "agreement": "The slab's 3 methods with dispersion agree on the sign, and span 0.34 eV, or 56% of r²SCAN+rVV10's value."}, {"quantity": "barrier, from the bound precursor to the saddle", "eV": {"r²SCAN+rVV10": 1.5, "optB88-vdW": 1.71, "rev-vdW-DF2": 1.66}, "agreement": "The slab's 3 methods with dispersion span 0.21 eV, or 14% of r²SCAN+rVV10's value."}, {"quantity": "that top less the same reaction's on the clean face, each from its own reactants apart, in its own cell and at its own best site, which needn't be the same one", "eV": {"r²SCAN+rVV10": 2.92, "optB88-vdW": 2.31, "rev-vdW-DF2": 2.47}, "agreement": "The slab's 3 methods with dispersion agree on the sign, and span 0.61 eV, or 21% of r²SCAN+rVV10's value."}, {"quantity": "reaction energy with all the products on the surface, from the layer and the gas apart", "eV": {"r²SCAN+rVV10": -0.27, "optB88-vdW": -0.17, "rev-vdW-DF2": 0.16}, "agreement": "The slab's 3 methods with dispersion disagree on the sign, and span 0.43 eV, or 159% of r²SCAN+rVV10's value."}], "states": [{"state": "the reaction's top", "energy_eV": 0.61, "lengths_Å": {"C162–H167": 1.61, "H167–Ru82": 1.75, "C162–Ru82": 2.3}, "height_of_its_Hf_above_the_undisturbed_layer's_highest_heavy_atom_Å": 2.3, "bonded_neighbours_Å": {"Ru82": "H167 1.75, C162 2.30, 9 Ru at 2.62 to 2.76", "C162": "H168 1.09, H169 1.09, C163 1.53, Ru82 2.30", "H167": "Ru82 1.75, Ru83 1.90"}, "bader_charges_e": {"Ru82": 0.12, "C162": -0.2, "H167": -0.05}, "work_function_eV": 3.35, "dipole_e_Å": 1.57}, {"state": "the products on the surface", "energy_eV": -0.27, "lengths_Å": {"C162–H167": 2.86, "H167–Ru82": 1.89, "C162–Ru82": 2.18}, "height_of_its_Hf_above_the_undisturbed_layer's_highest_heavy_atom_Å": 2.1, "bonded_neighbours_Å": {"Ru82": "H167 1.89, C162 2.18, 9 Ru at 2.59 to 2.79", "C162": "H169 1.09, H168 1.15, C163 1.54, Ru82 2.18, Ru86 2.38", "H167": "Ru78 1.86, Ru77 1.87, Ru82 1.89"}, "bader_charges_e": {"Ru82": 0.2, "C162": -0.27, "H167": -0.27}, "work_function_eV": 3.25, "dipole_e_Å": 1.65}], "positions_Å": {"the reaction's top": "Ru82 8.08 3.15 12.39; Ru83 5.42 3.06 12.43; Hf161 9.06 3.74 18.58; C162 8.09 3.60 14.64; C163 7.53 2.85 15.86; C164 7.32 1.38 15.58; C165 6.26 3.48 16.39; O166 8.52 3.00 16.89; H167 6.87 3.35 13.63; H168 7.92 4.67 14.78; H169 9.17 3.43 14.62; H170 8.17 0.93 15.07; H171 6.46 1.25 14.92; H172 7.12 0.83 16.51; H173 5.96 2.99 17.32; H174 5.45 3.39 15.68; H175 6.43 4.54 16.61; C176 11.01 0.68 20.20; C177 9.50 0.90 20.10; C178 8.82 0.58 21.43; C179 8.91 0.06 18.97; O180 9.28 2.27 19.82; H181 11.42 1.31 21.00; H182 11.24 -0.36 20.42; H183 11.49 0.96 19.26; H184 8.97 -0.46 21.70; H185 9.23 1.21 22.22; H186 7.75 0.78 21.36; H187 7.83 0.22 18.91; H188 9.35 0.34 18.02; H189 9.09 -1.00 19.14; C190 13.05 4.32 18.98; C191 11.84 5.25 19.00; C192 11.41 5.53 20.44; C193 12.15 6.56 18.28; O194 10.77 4.61 18.32; H195 13.90 4.77 19.49; H196 12.81 3.38 19.48; H197 13.35 4.10 17.95; H198 11.16 4.59 20.94; H199 10.53 6.18 20.44; H200 12.21 6.02 21.00; H201 12.97 7.09 18.77; H202 12.44 6.36 17.24; H203 11.27 7.20 18.27; C204 5.67 6.10 18.96; C205 6.81 5.79 19.93; C206 6.28 5.03 21.15; C207 7.51 7.07 20.35; O208 7.75 4.96 19.27; H209 4.93 6.74 19.43; H210 6.06 6.61 18.07; H211 5.18 5.18 18.64; H212 5.55 5.63 21.70; H213 7.10 4.78 21.82; H214 5.80 4.10 20.83; H215 6.81 7.76 20.83; H216 7.94 7.57 19.48; H217 8.31 6.85 21.06"}}], "not_searched": ["No attack on the inhibitor was searched, since none of the usual sorts suits it and this precursor."], "rates": {"celsius": [150, 250, 350], "gas_pressure_Pa": 10, "log10_collisions_with_a_site_per_second": [4.1, 4.0, 4.0], "the_whole_molecule": {"vibrations": "estimated", "entropy_of_adsorption_J_per_mol_K_at_250_C_and_1_bar": -249, "desorption": {"log10_rate_constant_per_second": {"r²SCAN+rVV10": [11.5, "at once", "at once"], "rev-vdW-DF2": ["at once", "at once", "at once"], "optB88-vdW": [8.8, 11.1, 12.6]}}, "log10_share_of_sites_taken_if_it_did_not_react": {"r²SCAN+rVV10": [-7.4, -9.3, -10.5], "rev-vdW-DF2": [-9.3, -10.8, -11.8], "optB88-vdW": [-4.7, -7.1, -8.7], "spread": [4.6, 3.7, 3.1]}}, "reactions": [{"equation": "Hf(OtBu)₄ → Hf(OtBu)₃* + OtBu*"}, {"equation": "Hf(OtBu)₄ → C₁₆H₃₅HfO₄* + H*, by C–H scission", "note": "By r²SCAN+rVV10 at 150 °C its H could return within a second, so its rate holds only if that H is carried off.", "vibrations": "estimated", "over_its_transition_state_from_the_bound_molecule": {"log10_prefactor_per_second_at_250_C": 11.5, "arrhenius_activation_energy_eV_at_250_C": {"r²SCAN+rVV10": 1.3, "rev-vdW-DF2": 1.47, "optB88-vdW": 1.52}, "log10_rate_constant_per_second": {"r²SCAN+rVV10": [-4.1, -1.1, 0.9], "rev-vdW-DF2": [-6.0, -2.7, -0.4], "optB88-vdW": [-6.6, -3.1, -0.8], "spread": [2.5, 2.0, 1.7]}}, "log10_reverse_rate_constant_per_second": {"r²SCAN+rVV10": [2.1, 4.0, 5.4], "rev-vdW-DF2": [3.4, 5.1, 6.3], "optB88-vdW": [3.5, 5.2, 6.4], "spread": [1.4, 1.2, 1.0]}, "log10_chance_that_a_colliding_molecule_reacts_before_it_leaves": {"r²SCAN+rVV10": [-15.6, -14.4, -13.6], "rev-vdW-DF2": [-19.4, -17.5, -16.2], "optB88-vdW": [-15.3, -14.2, -13.4], "spread": [4.1, 3.3, 2.8]}, "log10_rate_per_site_per_second_if_it_were_the_only_reaction": {"r²SCAN+rVV10": [-11.5, -10.4, -9.6], "rev-vdW-DF2": [-15.3, -13.5, -12.2], "optB88-vdW": [-11.3, -10.2, -9.4], "spread": [4.0, 3.3, 2.8]}}]}}, "run_times": ["annealing of the layer with the learned potential PET-MAD and D3(BJ), 2 runs (160 to 175 atoms): 296 to 1,172 s each on 16 vCPUs (AMD EPYC, Intel Xeon).", "search for the precursor's poses on the layer with the learned potential PET-MAD and D3(BJ), 2 runs (217 to 232 atoms): 1,499 to 1,794 s each on 16 vCPUs (AMD EPYC).", "search for the precursor's reaction in the layer with the learned potential PET-MAD and D3(BJ), 4 runs (217 to 232 atoms): 3,644 to 5,191 s each on 16 vCPUs (AMD EPYC).", "r²SCAN+rVV10 relaxation of a molecule in the DFT code, with the learned potential PET-MAD choosing the steps (57 atoms): 172 s on 16 vCPUs (AMD EPYC).", "r²SCAN+rVV10 single point of a molecule in the DFT code, with a search for lower electronic states (57 atoms): 72 s on 16 vCPUs (AMD EPYC).", "r²SCAN+rVV10 relaxation, with the learned potential PET-MAD choosing the steps, 15 runs (160 to 232 atoms): 80 to 1,610 s each on 16 vCPUs (AMD EPYC, Intel Xeon).", "anneals by molecular dynamics, and relaxations with a learned potential, and not DFT, 6 runs (217 to 232 atoms): 143 to 222 s each on one shared H100.", "r²SCAN+rVV10 single point, with a search for lower electronic states, 2 runs (160 to 175 atoms): 2,821 to 2,906 s each on 16 vCPUs (AMD EPYC).", "a run of the DFT code that needed more memory, 8 runs (217 to 232 atoms): 1,006 to 5,687 s each on 16 vCPUs (AMD EPYC, Intel Xeon).", "r²SCAN+rVV10 single point, with a search for lower electronic states, 8 runs (217 to 232 atoms): 1,176 to 4,384 s each on 32 vCPUs (AMD EPYC, Intel Xeon).", "r²SCAN+rVV10 held relaxation, with the learned potential PET-MAD choosing the steps, 2 runs (217 to 232 atoms): 270 to 555 s each on 16 vCPUs (AMD EPYC).", "r²SCAN+rVV10 search for a saddle in the DFT code, with the learned potential PET-MAD choosing the steps, 4 runs (217 to 232 atoms): 610 to 1,693 s each on 16 vCPUs (AMD EPYC, Intel Xeon).", "rev-vdW-DF2 single point, with a search for lower electronic states, 10 runs (160 to 232 atoms): 1,219 to 3,895 s each on 16 vCPUs (AMD EPYC, Intel Xeon).", "optB88-vdW single point, with a search for lower electronic states, 10 runs (160 to 232 atoms): 880 to 7,762 s each on 16 vCPUs (AMD EPYC, Intel Xeon).", "rev-vdW-DF2 single point of a molecule in the DFT code, with a search for lower electronic states (57 atoms): 38 s on 16 vCPUs (AMD EPYC).", "optB88-vdW single point of a molecule in the DFT code, with a search for lower electronic states (57 atoms): 37 s on 16 vCPUs (AMD EPYC)."]}